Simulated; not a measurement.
{"title": "The residual resistivity of NiSi2 (fluorite) with O between the sites, 12.1 for each 100 of all its sites", "composition, at.%": {"Ni": 29.7, "Si": 59.5, "O": 10.8}, "the perfect crystal": "NiSi2 (fluorite), Fm-3m (225)", "series": ["The residual resistivity of NiSi2 (fluorite) with O between the sites", "The residual resistivity of NiSi2 (fluorite) with defects, about 12 for each 100 of all the crystal's sites", "The residual resistivity of conductors with O between the sites, about 12 for each 100 of all the crystal's sites"], "method": "The Kubo–Greenwood formula, summed by our own script on the levels and velocities of plane-wave PAW DFT in VASP 6.6.1, in r²SCAN, PBEsol and LDA, all on structures that PBEsol relaxed at 520 eV on 2×2×2 k-points. Each method has one self-consistent run on each cell, on 8 other inequivalent k-points, at 400 eV, with a Gaussian smearing of 0.1 eV and the PBE PAW datasets O, Si and Ni. These cells have no spin, since PBEsol, begun with parallel moments, had kept none over 0.15 μB by the end of its relaxation, though its iterations can lose weak ones. A periodic cell conducts perfectly by itself, so each one's conductivity, as a mean over directions, was summed with an added scattering rate η of 0.1 to 0.5 eV (a Lorentzian's half width), and fitted to 1/(ρ + aη) + cη. The result is the cells' mean ρ, and the extrapolation is our own. The atoms are at rest, so it leaves out phonons, as well as grain boundaries, surfaces, spin–orbit coupling and localisation beyond the cell.", "structures found by": "Three supercells of different shapes each had 69 Ni and 138 Si sites. In each, 25 O atoms were put at random, but at least 2.45 Å apart, on images of one place. That place is the lowest that the learned potential PET-MAD found for a lone one, by relaxing it from 5 holes and points between neighbours. Each cell was shaken and relaxed on PET-MAD, and PBEsol then relaxed its atoms and its cell. The disorder is frozen in, and wasn't annealed. We didn't calculate whether the crystal would hold so much, or would hold it in this form, so a real film may instead have other defects, clusters or a second phase.", "our tests": "We compared about 680 of our results with about 3 defects for each 100 sites, in PBEsol, with the dilute limit by another method and program, which they needn't match exactly. In hosts with ample carriers, about 530 defects with no spin gave a median of 0.99 times that limit, with four fifths between 0.78 and 1.22 times, and all between 0.3 and 2.5. Another 70 weak scatterers, whose limit is under 5 µΩ·cm, gave 0.8 to 2.3 times, and 34 that were run with spin 0.2 to 1.9. In semimetals and other hosts with few carriers, 46 gave 0.1 to 3.3 times. That leaves out the cases that we call unresolved and ten whose guests lay in another place, and no larger amount was compared. The functionals share these errors, so their spread is no bound on them.", "lab check": "This method narrowly passed its lab check on crystals. r²SCAN (or PBEsol, for three with moments) was off by a factor of 1.32 on average, where our limit for passing is 1.35, against the measured residual resistivities of 21 crystals with 2 to 26% of vacancies or solutes. It gave 0.6 to 1.3 times the measured value, but 3.5 times for one nitride whose perfect crystal is unstable. It put in the right order all ten pairs that differ only in amount, and whose measured values differ by over 20%. None had interstitials or exchanged atoms, and none was of NiAl, TiN, Ru, Mo, Rh or Ir.", "doubts": ["Some of these results are doubtful; see the notes after them."], "results": {"r²SCAN": {"the residual resistivity, in µΩ·cm": 250, "the same from each cell alone, µΩ·cm": [269, 233, 249], "the same from η of 0.2 to 0.6 eV, µΩ·cm": 250, "the same for the perfect crystal, which should give zero, µΩ·cm": 1.5, "states at the Fermi level, per eV and atom": 0.23, "the perfect crystal's states there": 0.26}, "PBEsol": {"the residual resistivity, in µΩ·cm": 212, "the same from each cell alone, µΩ·cm": [226, 196, 215], "the same from η of 0.2 to 0.6 eV, µΩ·cm": 213, "the same for the perfect crystal, which should give zero, µΩ·cm": 0.9, "states at the Fermi level, per eV and atom": 0.26, "the perfect crystal's states there": 0.3}, "LDA": {"the residual resistivity, in µΩ·cm": 204, "the same from each cell alone, µΩ·cm": [216, 189, 209], "the same from η of 0.2 to 0.6 eV, µΩ·cm": 206, "the same for the perfect crystal, which should give zero, µΩ·cm": 0.8, "states at the Fermi level, per eV and atom": 0.26, "the perfect crystal's states there": 0.31}}, "the methods' range, as % of their mean": 21, "the resistivity over the number of defects for each 100 of all the sites, µΩ·cm": {"r²SCAN": 21, "PBEsol": 18, "LDA": 17}, "each element's rough share of the states at the Fermi level within the atoms' spheres, in r²SCAN, %": {"Ni": 65, "Si": 31, "O": 4}, "the relaxed cells, in PBEsol": {"density, g/cm³": 4.63, "the perfect crystal's density, g/cm³": 4.87, "swelling over the perfect crystal with as many sites, % by volume (unsure by 0.5 points or more)": 10.4, "a guest's mean number of host atoms within 1.25 times its distance from the second nearest": {"Si": 2.0, "Ni": 1.0}, "the largest principal strain of any cell against the perfect crystal, at equal volumes, % (unsure by up to 2 points)": 2.4, "rms move of the atoms from their sites, Å": 0.34, "shortest and typical distance from an atom of the first element to the nearest of the second, Å": {"O–O": [2.41, 2.82], "O–Ni": [1.88, 1.94], "O–Si": [1.64, 1.7], "Ni–Ni": [2.84, 3.62], "Ni–Si": [2.11, 2.25], "Si–Si": [2.3, 2.53]}}, "the first cell": {"vectors, Å": [[5.553, -8.416, 8.423], [-11.109, -8.408, -2.797], [8.259, -8.339, -11.106]], "atoms, Å": [["O", 2.79, -4.56, 1.58], ["O", -0.09, -15.18, -7.08], ["O", 8.61, -15.55, -0.64], ["O", 8.42, -17.94, -4.16], ["O", 5.5, -12.19, -1.17], ["O", -0.85, -7.14, -2.63], ["O", -1.51, -10.03, -2.71], ["O", 2.6, -20.79, -4.47], ["O", 1.33, -16.75, 1.06], ["O", 3.6, -12.72, -10.88], ["O", -4.21, -10.92, -6.57], ["O", -1.56, -15.63, 2.71], ["O", 2.73, -10.21, -9.85], ["O", 6.94, -14.93, -5.69], ["O", 3.4, -12.29, -8.29], ["O", -0.92, -2.79, -1.55], ["O", 0.1, -9.57, 4.1], ["O", 3.87, -15.33, 0.32], ["O", -0.14, -17.8, -6.57], ["O", 2.86, -4.49, -3.91], ["O", 2.69, -21.32, -7.12], ["O", 5.36, -12.29, -4.41], ["O", 1.66, -11.11, -3.95], ["O", 9.44, -14.01, 1.22], ["O", 9.81, -15.74, -5.56], ["Si", 1.22, -15.5, -9.72], ["Si", 4.18, -12.67, -6.8], ["Si", 4.52, -12.43, -9.53], ["Si", 7.03, -9.73, -6.89], ["Si", 7.12, -9.58, -9.55], ["Si", -1.5, -15.55, -9.73], ["Si", 1.34, -18.32, -7.19], ["Si", 3.93, -15.53, -4.23], ["Si", 4.04, -15.34, -6.99], ["Si", 6.96, -12.58, -3.97], ["Si", 6.84, -12.33, -7.04], ["Si", -1.62, -18.42, -7.14], ["Si", -1.43, -18.21, -9.72], ["Si", 1.48, -15.59, -6.5], ["Si", 3.9, -18.11, -4.15], ["Si", 6.9, -15.6, -1.25], ["Si", 6.42, -15.62, -4.22], ["Si", 9.53, -12.53, -1.42], ["Si", 9.66, -12.48, -4.18], ["Si", 1.25, -18.12, -3.92], ["Si", 6.73, -18.06, -1.79], ["Si", 4.55, -7.04, -6.59], ["Si", 9.93, -15.78, -1.71], ["Si", 1.33, -21.09, -1.36], ["Si", 1.09, -21.33, -3.91], ["Si", 4.12, -18.25, -1.5], ["Si", -1.51, -12.74, -9.95], ["Si", 1.58, -9.69, -6.75], ["Si", -1.65, -15.59, -6.49], ["Si", 1.01, -12.63, -4.38], ["Si", 1.01, -12.63, -6.89], ["Si", 4.22, -9.63, -4.03], ["Si", 4.16, -9.54, -7.03], ["Si", -4.15, -15.4, -6.77], ["Si", -4.08, -15.34, -9.43], ["Si", -1.55, -12.71, -7.24], ["Si", 1.3, -15.33, -3.93], ["Si", 3.97, -12.9, -1.46], ["Si", 3.89, -12.93, -3.84], ["Si", 6.98, -9.65, -1.24], ["Si", 6.82, -9.73, -4.13], ["Si", -1.49, -15.15, -3.99], ["Si", 1.26, -18.29, -1.46], ["Si", 4.47, -15.9, 1.84], ["Si", 4.3, -15.8, -1.25], ["Si", 6.83, -12.47, 1.41], ["Si", 6.95, -12.92, -1.66], ["Si", -1.42, -18.11, -1.5], ["Si", -1.54, -18.24, -4.01], ["Si", 1.31, -15.19, -1.31], ["Si", 1.32, -7.01, -6.91], ["Si", -6.74, -12.23, -7.1], ["Si", -1.18, -20.85, -1.13], ["Si", -3.25, -9.55, -6.71], ["Si", -3.91, -12.54, -7.05], ["Si", -1.21, -9.69, -4.37], ["Si", -1.17, -10.23, -7.42], ["Si", 1.6, -6.91, -4.1], ["Si", -1.6, -12.6, -4.0], ["Si", 1.61, -9.8, -1.18], ["Si", 1.24, -9.51, -4.39], ["Si", 4.27, -7.04, -1.17], ["Si", 4.28, -6.98, -3.98], ["Si", -4.29, -12.59, -4.1], ["Si", -1.38, -15.26, -1.41], ["Si", 1.44, -12.4, 1.49], ["Si", 1.39, -12.5, -1.25], ["Si", 4.19, -9.72, 1.54], ["Si", 4.22, -9.69, -1.25], ["Si", -4.14, -15.36, -1.29], ["Si", -4.18, -15.31, -4.08], ["Si", -1.46, -12.51, -1.29], ["Si", 1.64, -15.18, 1.78], ["Si", 4.17, -12.54, 4.22], ["Si", 4.19, -12.49, 1.55], ["Si", 7.04, -9.83, 4.06], ["Si", 7.01, -9.64, 1.36], ["Si", -1.02, -15.07, 1.19], ["Si", 6.91, -12.43, 3.87], ["Si", -7.0, -9.63, -4.21], ["Si", -1.49, -18.16, 1.28], ["Si", -4.19, -6.82, -3.98], ["Si", -4.28, -9.7, -4.02], ["Si", -1.6, -6.73, -1.17], ["Si", -1.53, -6.57, -4.08], ["Si", 1.46, -4.26, -1.44], ["Si", -4.16, -12.63, -1.23], ["Si", -1.48, -9.78, 1.4], ["Si", -0.99, -9.54, -1.17], ["Si", 1.42, -7.05, 1.44], ["Si", 1.59, -6.94, -1.11], ["Si", -6.79, -12.34, -1.61], ["Si", -6.9, -12.58, -4.09], ["Si", -4.27, -9.73, -1.4], ["Si", -1.35, -12.56, 1.41], ["Si", 1.64, -10.19, 4.5], ["Si", 1.45, -9.72, 1.43], ["Si", 4.23, -7.23, 4.18], ["Si", 4.3, -7.07, 1.52], ["Si", -4.21, -12.67, 1.33], ["Si", -1.24, -15.19, 4.33], ["Si", -4.31, -4.12, -1.43], ["Si", 1.44, -12.56, 4.25], ["Si", 4.1, -9.65, 7.42], ["Si", 4.36, -9.8, 4.15], ["Si", -4.18, -15.54, 4.11], ["Si", -4.12, -15.48, 1.31], ["Si", -1.48, -12.69, 4.06], ["Si", -9.68, -9.72, -4.34], ["Si", -7.13, -7.08, -1.39], ["Si", -6.96, -9.78, -1.47], ["Si", 3.99, -15.44, -9.71], ["Si", -4.25, -7.0, -1.39], ["Si", 6.99, -12.59, -9.56], ["Si", -1.65, -4.22, -0.98], ["Si", -9.68, -9.8, -1.5], ["Si", -4.2, -9.77, 1.35], ["Si", 6.54, -15.68, -7.18], ["Si", -1.39, -7.0, 1.34], ["Si", 9.68, -12.59, -7.05], ["Si", 1.29, -3.92, 1.08], ["Si", 1.27, -18.19, -9.76], ["Si", 4.21, -20.67, -6.72], ["Si", 6.69, -18.29, -4.33], ["Si", -1.57, -10.07, 4.27], ["Si", 9.31, -14.95, -4.1], ["Si", 1.09, -6.69, 4.03], ["Si", 1.11, -20.75, -6.8], ["Si", -6.9, -12.79, 1.32], ["Si", 3.95, -18.25, -7.02], ["Si", 6.74, -21.21, -4.11], ["Si", 4.3, -9.64, -9.48], ["Si", 9.99, -18.57, -4.12], ["Si", 12.48, -15.39, -1.38], ["Si", 12.49, -15.45, -4.17], ["Si", 4.16, -21.27, -4.0], ["Si", -1.47, -15.42, -12.51], ["Si", 0.98, -12.68, -9.93], ["Ni", -0.13, -16.86, -11.16], ["Ni", 2.43, -14.25, -11.12], ["Ni", 5.67, -10.91, -10.6], ["Ni", -0.03, -19.76, -8.53], ["Ni", 2.59, -16.76, -8.26], ["Ni", 5.53, -14.07, -8.39], ["Ni", 8.41, -11.15, -8.39], ["Ni", 2.48, -19.19, -5.54], ["Ni", 5.26, -17.01, -5.68], ["Ni", 8.19, -13.46, -5.58], ["Ni", 5.37, -19.59, -2.96], ["Ni", 8.0, -16.42, -3.04], ["Ni", 11.04, -13.99, -2.81], ["Ni", -2.9, -14.26, -11.01], ["Ni", -2.77, -16.8, -8.18], ["Ni", -0.21, -14.01, -8.58], ["Ni", 1.8, -11.18, -8.36], ["Ni", 5.86, -8.2, -8.16], ["Ni", -0.18, -16.69, -4.95], ["Ni", 2.65, -13.88, -5.51], ["Ni", 5.4, -10.88, -5.78], ["Ni", -0.13, -19.76, -2.79], ["Ni", 2.68, -16.67, -2.59], ["Ni", 5.31, -14.48, -2.68], ["Ni", 8.21, -11.08, -2.76], ["Ni", 5.81, -17.17, 0.1], ["Ni", 7.95, -13.84, 0.02], ["Ni", -5.37, -13.89, -8.01], ["Ni", -2.75, -11.27, -8.8], ["Ni", -2.85, -13.88, -5.52], ["Ni", -0.54, -11.46, -5.62], ["Ni", 2.91, -8.22, -5.52], ["Ni", -2.79, -16.58, -2.72], ["Ni", -0.01, -13.78, -2.69], ["Ni", 2.97, -11.15, -2.52], ["Ni", 5.63, -8.34, -2.62], ["Ni", -0.17, -16.76, -0.18], ["Ni", 2.67, -13.79, 0.2], ["Ni", 5.55, -10.91, 0.25], ["Ni", 5.58, -14.04, 2.95], ["Ni", 8.35, -11.07, 2.52], ["Ni", -5.75, -11.09, -5.36], ["Ni", -2.7, -8.16, -5.07], ["Ni", -5.53, -14.0, -2.61], ["Ni", -3.06, -11.31, -2.67], ["Ni", 0.6, -8.37, -2.57], ["Ni", 2.95, -5.77, -2.46], ["Ni", -2.72, -14.02, 0.06], ["Ni", -0.02, -11.15, 0.11], ["Ni", 2.9, -8.37, 0.19], ["Ni", -2.92, -16.95, 2.68], ["Ni", 0.2, -13.77, 2.84], ["Ni", 2.82, -11.09, 2.85], ["Ni", 5.68, -8.44, 2.78], ["Ni", 5.81, -11.27, 5.38], ["Ni", -8.34, -11.01, -3.0], ["Ni", -5.7, -8.27, -2.78], ["Ni", -2.9, -5.31, -2.6], ["Ni", -5.64, -11.18, -0.01], ["Ni", -2.76, -8.38, -0.1], ["Ni", 0.02, -5.56, 0.08], ["Ni", -5.52, -14.29, 2.58], ["Ni", -2.85, -11.25, 2.7], ["Ni", -0.06, -8.26, 2.65], ["Ni", 2.87, -5.92, 2.93], ["Ni", -2.91, -14.05, 5.48], ["Ni", -0.28, -11.67, 5.62], ["Ni", 3.0, -8.75, 5.67], ["Ni", -5.45, -16.8, 5.6]]}, "notes_on_the_results": {"doubts": ["A relaxation stopped early, with forces of up to 0.14 eV/Å and pressures of up to 0.5 GPa."]}, "run_times": ["relaxations with the learned potential PET-MAD, and not DFT, 5 runs (55 to 232 atoms): 50 to 302 s each on 4 vCPUs (AMD EPYC, Intel Xeon).", "PBEsol test for moments, in VASP, 4 runs (207 to 232 atoms): 1,670 to 3,382 s each on 32 vCPUs (Intel Xeon).", "PBEsol relaxation, in VASP, 11 runs (207 to 232 atoms): 617 to 7,874 s each on 32 vCPUs (AMD EPYC, Intel Xeon).", "r²SCAN single point with optical matrix elements, in VASP, 6 runs (207 to 232 atoms): 1,464 to 5,714 s each on 32 vCPUs (AMD EPYC, Intel Xeon).", "PBEsol single point with optical matrix elements, in VASP, 6 runs (207 to 232 atoms): 966 to 2,938 s each on 32 vCPUs (AMD EPYC, Intel Xeon).", "LDA single point with optical matrix elements, in VASP, 6 runs (207 to 232 atoms): 966 to 2,823 s each on 32 vCPUs (AMD EPYC, Intel Xeon)."]}